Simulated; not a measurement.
{"formula": "Sr2RhAg", "space_group": "P4/mmm", "property": "electric field gradients and quadrupole couplings", "method": {"name": "r²SCAN", "program": "dft", "known_error": "In our tests on 74 crystals, 83 quadrupole couplings of various elements lay typically 10% from the measured ones, and within 25% four times in five, though small ones can be far off."}, "notes": ["The gradients are for atoms at rest. Vzz is the tensor's principal value of largest size. A coupling is the size of eQVzz/h, for the isotope's tabulated quadrupole moment Q (Stone, IAEA, INDC(NDS)-0833, 2021)."], "caution": "Some of these results are doubtful; see the notes after them.", "values": {"sites": {"Sr": {"Vzz_1e21_V_per_m2": -0.88, "asymmetry": 0.0, "Vzz_axis": "along c", "isotope": "87Sr", "quadrupole_coupling_size_MHz": 6.48, "highest_NQR_line_MHz": 1.08}, "Rh": {"Vzz_1e21_V_per_m2": 3.07, "asymmetry": 0.0}, "Ag": {"Vzz_1e21_V_per_m2": null}}}, "structure": {"cell": {"a": 3.654, "c": 7.85}, "sites": [["Sr", "2g", 0, 0, 0.2243], ["Rh", "1c", 0.5, 0.5, 0], ["Ag", "1d", 0.5, 0.5, 0.5]], "relaxed_in": "r²SCAN", "starting_structure": "a calculated one from the Alexandria database"}, "ground_state": {"method": "r²SCAN", "program": "dft", "energy_above_hull_meV_per_atom": 83, "magnetic_order": "none"}, "notes_on_the_results": {"notes": ["In 10²¹ V/m², Vzz comes out as +0.09 (asymmetry 0.00) at Ag. That isn't given as a value, since it changes much with the k-points.", "At Rh, a coarser mesh of k-points may change the gradient by up to a quarter, or by 0.04 × 10²¹ V/m² where it is small."]}, "run_times": {"this_property": ["r²SCAN single point with electric field gradients (4 atoms, 9,680 k-points): 22 s on 16 vCPUs (Intel Xeon).", "r²SCAN single point with electric field gradients (4 atoms, 3,584 k-points): 21 s on 4 vCPUs (Intel Xeon).", "Together these used 7.3 vCPU-minutes."]}}